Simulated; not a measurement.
{"formula": "ThRuIn", "space_group": "C2/m", "property": "orbital make-up of the electronic states", "method": {"name": "r²SCAN, with Löwdin's projections of the states", "program": "our DFT code", "known_error": "In our tests on 61 crystals, our DFT code and VASP agreed within 0.05 eV on a centre and 1 point on a share nine times in ten, but another choice of orbitals often changes a share by 10 to 60% of itself, and typically moves a centre by 0.1 eV, or by 0.3 for an early metal's d and 0.7 for a metal's p."}, "notes": ["Our DFT code projects the states on free atoms' orbitals, made orthogonal by Löwdin's method, and our own script averages over energy, so counts and shares are approximate.", "A shell's centre is the mean energy of the middle 80% of its filled states, over all its element's atoms, and its marks are the means around their 10% and 90% points. Its count includes its share of the bonds, so a formally empty shell has one too.", "Energies are from the Fermi level, and states are counted down to −12 eV, or −17 for Th 6d, In 5s and In 5p. A shell may have gaps between its marks, so its centre is a mean and needn't be a level. Weight in a distant band can pull a mark far out, and the centre too.", "Densities of states are of both spins, and are converged to about 5%, except beside narrow peaks and in dips. Those at the Fermi level are averaged over about 0.1 eV, so beside a steep edge they take in its tail.", "The rest of the states lies in shells that aren't named, such as most elements' outer s, or in no orbital, as between the atoms. Most metals' empty p shells aren't projected on, so their neighbours' counts and shares take in part of that weight.", "The d shell of Th is wide enough to take in part of the neighbours' states, so its weight in the filled states and at the Fermi level can be too high.", "The f shell of Th is empty in the free atom, so its count is mixed in from other states, and its weight in the filled states and at the Fermi level depends much on the projection.", "These states are calculated without spin–orbit coupling, which would split In 5p, Th 5f and Th 6d."], "values": {"filled_shells": {"Th 6d": {"electrons_per_atom": 2.6, "centre_eV": -2.53, "lower_mark_eV": -5.2, "upper_mark_eV": -0.7}, "Th 5f": {"electrons_per_atom": 0.6, "centre_eV": -1.73, "lower_mark_eV": -3.2, "upper_mark_eV": -0.4}, "Ru 4d": {"electrons_per_atom": 7.3, "centre_eV": -2.34, "lower_mark_eV": -3.6, "upper_mark_eV": -0.9}, "In 5s": {"electrons_per_atom": 1.1, "centre_eV": -6.0, "lower_mark_eV": -7.4, "upper_mark_eV": -2.2}, "In 5p": {"electrons_per_atom": 2.0, "centre_eV": -2.4, "lower_mark_eV": -5.0, "upper_mark_eV": -0.5}}, "states_at_the_fermi_level_per_eV_per_atom": 0.44, "mean_states_per_eV_per_atom_in_ranges_from_the_fermi_level": {"−1.5 to 0 eV": 0.8, "−0.3 to 0 eV": 0.44, "0 to 0.3 eV": 0.52, "0 to 1.5 eV": 0.63}, "shares_at_the_fermi_level_percent": {"Ru 4d": 35, "In 5p": 21, "Th 6d": 21, "Th 5f": 10, "In 5s": 3, "the rest": 10}, "states_at_the_fermi_level_per_eV_per_atom_of_its_element": {"Th 6d": 0.28, "Th 5f": 0.13, "Ru 4d": 0.45, "In 5s": 0.039, "In 5p": 0.28}}, "structure": {"cell": {"a": 11.604, "b": 4.846, "c": 5.089, "beta": 102.88}, "sites": [["Th", "4i", 0.1347, 0, 0.3138], ["Ru", "4i", 0.1952, 0, 0.8361], ["In", "4i", 0.4189, 0, 0.2041]], "relaxed_in": "r²SCAN", "starting_structure": "a calculated one from the Open Quantum Materials Database"}, "ground_state": {"method": "r²SCAN", "program": "our DFT code", "energy_above_hull_meV_per_atom": 0, "magnetic_order": "none"}, "notes_on_the_results": {"notes": ["Within 1.5 eV of the Fermi level the density of states, per eV and atom and averaged over about 0.1 eV, is highest (1.18) at −1.15 eV. Within 1.5 eV of the Fermi level it is lowest (0.37) at +0.55 eV."]}, "run_times": {"this_property": ["Our DFT code, r²SCAN single point with density of states (6 atoms, 448 k-points, 2,925-point k-mesh for the density of states): 51 s on 16 vCPUs (Intel Xeon)."]}}